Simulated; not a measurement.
{"formula": "KNpMoO6", "space_group": "P-31c", "property": "magnetic ground state among collinear orders", "method": {"name": "r²SCAN", "program": "dft", "known_error": "On compounds of Ce, Yb and the actinides in our tests, it told rightly whether a magnet has a net moment or is an antiferromagnet in 29 of 41, and gave moments to 30 of 43 that have no magnetic order."}, "notes": ["The moments are spins alone, and a site's is that within a sphere whose radius is about 0.4 of its atom's shortest bond. That holds only a third to three quarters of a 4d or 5d ion's spin.", "The values with spin–orbit coupling rest on a further run, with no atom moved and the spins started along c. All the others leave it out. A small change in an actinide's spin doesn't show that the coupling matters little.", "The polarisation is averaged over about 0.1 eV.", "A partly filled 5f shell has several states in r²SCAN, and a calculation can end in one that is up to 0.1 eV per atom above the lowest, with another gap and another ranking of the magnetic orders.", "The moments on neptunium are the spins alone, without the orbital moment, which opposes the spin and is usually as large or larger. The real moments on neptunium, and their order, may be quite different, or they may vanish.", "Without a U, r²SCAN can turn an insulating oxide or halide with moments into a metal.", "r²SCAN can give a metal moments that are too large, or that the real one lacks, and can choose the wrong order."], "caution": "Some of these results are doubtful; see the notes after them.", "values": {"magnetic_order": "ferromagnetic", "kind_of_order_is_decided_in_this_method": false, "net_moment_μB_per_formula_unit": 2.0, "magnetisation_T": 0.16, "site_moments_μB": {"Np": 1.47, "Mo": 0.3, "O": -0.05}, "spin_polarisation_at_fermi_level_percent": 100, "whole_band_gap_of_the_insulating_spin_eV": 3.01, "with_spin_orbit": {"sizes_of_spin_moments_μB": {"Np": 1.32, "Mo": 0.3}, "net_spin_moment_μB_per_formula_unit": 1.87}, "without_it_on_the_same_k_points": {"sizes_of_spin_moments_μB": {"Np": 1.47, "Mo": 0.3}, "net_spin_moment_μB_per_formula_unit": 2.0}, "list_of_orders": [{"order": "parallel spins", "energy_meV_per_magnetic_atom": 0}, {"order": "spins opposed in none of the Np–Np pairs at 5.47 Å and half at 6.57 Å", "energy_meV_per_magnetic_atom": 0.2}, {"order": "spins opposed in none of the Np–Np pairs at 5.47 Å and all at 6.57 Å", "energy_meV_per_magnetic_atom": 0.4}, {"order": "spins opposed in 2/3 of the Np–Np pairs at 5.47 Å and half at 6.57 Å", "energy_meV_per_magnetic_atom": 53}]}, "structure": {"cell": {"a": 5.475, "c": 11.511}, "sites": [["K", "2b", 0, 0, 0], ["Np", "2c", "1/3", "2/3", 0.25], ["Mo", "2d", "2/3", "1/3", 0.25], ["O", "12i", 0.019, 0.39, 0.6571]], "relaxed_in": "r²SCAN", "starting_structure": "a calculated one from the Alexandria database"}, "ground_state": {"method": "r²SCAN", "program": "dft", "energy_above_hull_meV_per_atom": 144}, "notes_on_the_results": {"notes": ["By their coarse meshes of k-points, the list's energies can be several meV off.", "The magnetic order is undecided, since the lowest states are too close to rank with confidence. One of them has opposed spins and no net moment, and the values are for another.", "This is the lowest state found from eight collinear starts. The list's distances and energies, per Np, are from rougher runs with fewer k-points, on the structure relaxed from parallel spins. The list leaves out further states, from +53 up.", "It is a half-metal, with its gap in the minority spin. r²SCAN puts the filled 5f levels of neptunium too high and the empty ones too low, which can close a gap, and then makes its magnetic order and spin polarisation unreliable.", "Spin–orbit coupling takes the ground state's density of states at the Fermi level from 0.10 to 0.26 per eV per atom."]}}